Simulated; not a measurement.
{"formula": "K2TeI6", "space_group": "P2_1/c", "property": "point defect", "of": {"defect": "Te vacancy"}, "method": {"name": "r²SCAN+rVV10 supercell at one k-point, searched from several starting structures in PBEsol, corrected for its size, and set against HSE06's band edges", "program": "VASP 6.6.1, with our DFT code for the band edges and the permittivity, and pydefect 0.10.1 for the correction"}, "notes": ["Charges from +2 to −4 were calculated, in a supercell of 54 atoms whose images lie 11.4 Å apart. There, at one mean-value k-point, away from Γ, VASP relaxed 51 defect structures with PBEsol, and then, with r²SCAN+rVV10, the best at each charge that the defect held. A relaxation stops, often at its first step in the second functional, once it is predicted to gain under 4 meV more in the first or 8 meV in the second, and that gain is counted. One that runs out of steps may have up to 50 meV left. The size correction (after Kumagai and Oba) uses a static permittivity of 8.2 to 8.8 by axis.", "The remaining notes are on the crystal's structure and ground state.", "The gap of a halide in r²SCAN+rVV10 is typically 25 to 35% too narrow, by our tests.", "With spin–orbit coupling a gap in r²SCAN+rVV10 is usually too narrow, so it needn't be nearer the real one than the gap without."], "caution": "Some of these results are doubtful; see the notes after them.", "values": {"stable_charges": null, "transition_levels": null, "formation_energy_with_fermi_level_at_valence_band_top_eV": null, "formation_energy_with_fermi_level_in_mid_gap_eV": null}, "structure": {"cell": {"a": 7.889, "b": 8.269, "c": 13.759, "beta": 124.45}, "sites": [["K", "4e", 0.2818, 0.0854, 0.7532], ["Te", "2a", 0, 0, 0], ["I", "4e", 0.1636, 0.0047, 0.2533], ["I", "4e", 0.2307, 0.6976, 0.0382], ["I", "4e", 0.3529, 0.1968, 0.0466]], "relaxed_in": "r²SCAN+rVV10", "starting_structure": "a calculated one from the Materials Project"}, "ground_state": {"method": "r²SCAN+rVV10", "program": "our DFT code", "energy_above_hull_meV_per_atom": 0, "magnetic_order": "none"}, "notes_on_the_results": {"notes": ["The band edges are HSE06's, by our DFT code, 2.2 eV apart. Aligned by the mean electrostatic potential, HSE06's valence-band top lies 0.21 eV below r²SCAN+rVV10's, and its conduction-band bottom 0.15 eV above r²SCAN+rVV10's, whose gap is 1.81 eV with the supercell's settings. These values leave out spin–orbit coupling, which narrows the ground state's gap by 0.24 eV. Unless it is said below, a deep level stays put while those edges move, so its depth changes by that edge's shift.", "The defect's levels aren't settled, since at a charge of +2 the whole cell rearranged. Started from the same rearrangement, the perfect supercell gains nothing that matters in PBEsol, so the rearrangement is the defect's own, and reaches too far for this cell.", "The study goes on without counting those runs of the defect, so none of the numbers below is settled. As the Fermi level rises through the gap, the defect's charge goes from +2 to +1, then 0, then −2, then −3. (+2/+1) lies 0.15 eV above the valence-band top and 2.02 eV below the conduction-band bottom. (+1/0) lies 0.49 eV above the valence-band top and 1.68 eV below the conduction-band bottom. (0/−2) lies 1.43 eV above the valence-band top and 0.74 eV below the conduction-band bottom. It takes more than one electron at once, but there the charge −1 lies 0.06 eV higher, so near that a negative U isn't shown. (−2/−3) isn't settled: it comes out 2.01 eV above the valence-band top and 0.15 eV below the conduction-band bottom, but would move towards the trapped hole's level by as much as that one is too deep. The crossing (−2/−4) doesn't depend on that, and lies 2.13 eV above the valence-band top.", "At a charge of −4, one K atom nearby moves 1.2 Å towards the site, and then has 7 I at 3.35 to 4.02 Å, while 3 other K atoms move 0.9 to 1.2 Å towards the site. At a charge of −2, one I atom nearby moves 1.4 Å, and then has 1 I at 3.06 Å and 2 K at 3.56 to 3.59 Å, while 3 other I atoms move 0.8 to 1.4 Å, and 6 atoms have between them formed 4 I–I bonds of 2.96 to 3.07 Å. At a charge of 0, one I atom nearby moves 2.5 Å, into the empty site, and then has 4 I at 2.94 Å. At a charge of +1, with one unpaired electron and 91% of the atoms' spin on two I, one I atom nearby moves 2.8 Å, into the empty site, and then has 4 I at 2.94 Å, and 7 atoms have between them formed 5 I–I bonds of 2.94 to 3.25 Å. At a charge of +2, one I atom nearby moves 3.1 Å, into the empty site, and then has 4 I at 2.94 Å, and 8 atoms have between them formed 6 I–I bonds of 2.82 to 3.17 Å. At a charge of −3 the defect has the trapped hole. It is shared by two I, which close from 4.32 to 3.45 Å and hold 48% and 41% of its orbital.", "Formation energy, not settled: 2.15 eV with the Fermi level in mid-gap (1.51 eV at the valence-band top and 0.52 eV at the conduction-band bottom), with a chemical potential, counted from the element at 0 K, of 0.00 eV for Te, in equilibrium with elemental Te and solid KI from the Materials Project. By these energies the crystal can't form from I₂ at 1000 K and 1 bar (−1.06 eV for I), so the growth that needs the least of that gas is taken, whether or not it is the best.", "At a charge of −2 the defect can capture a hole from the valence-band top, which frees 1.38 eV. Its luminescence isn't settled, since its levels aren't, so these numbers are only for information. The atoms then rearrange, by 37.1 amu^½ Å in mass-weighted distance, and give 0.59 eV to phonons, so the emission peaks at 0.78 eV. An atom moves by 1.5 Å or more, so that distance is too long if a like site lies nearer. By the forces that set off that motion, the phonons' mean energy is 4 meV, and so the Huang–Rhys factor is 169. That makes the band 0.11 eV wide at half its height in the cold, and 0.41 eV at 300 K. The two states' parabolas cross 0.26 eV up, which is the classical barrier to capture without light. Any error in HSE06's gap passes into these energies. This capture is at the level (−1/−2), 1.38 eV above the valence-band top and 0.79 eV below the conduction-band bottom. That isn't among the levels above, since the state at a charge of −1 misses being stable by 0.06 eV where it comes nearest. In that state, with one unpaired electron and 92% of the atoms' spin on three I, one I atom nearby moves 2.3 Å towards the site, and then has 4 I at 2.87 to 3.43 Å, while one other I atom moves 1.2 Å.", "At a charge of +2, 0 and −2 at least one starting structure didn't settle, or rearranged the whole cell, and is left out. At a charge of −2 or above, the vacancy's holes can bond the anions around it in many ways. So further starting structures brought those anions together, or moved one towards the empty site. The most promising new structures, if any, were also relaxed in r²SCAN+rVV10, and count where it finds them clearly lower. A still lower one isn't ruled out. That near the valence-band top, and at so high a charge, (+2/+1) may not lie in the gap at all, given the error of the correction for the cell's size.", "These further numbers aren't settled. Another state at a charge of +2 isn't counted, since the whole cell rearranged. If it is counted, then by r²SCAN+rVV10's own states, at +2, +1, 0, −1, −2, −3 and −4, without the trapped one, (+2/0) lies 0.53 eV above the valence-band top.", "At a charge of 0, +1 and +2 it has in effect become I on Te's site beside a vacancy of I. No barrier to that change was calculated, so a plain vacancy may persist, with other levels. Only the nearest neighbours are listed, so longer bonds may be left out.", "The remaining notes are on the crystal's structure and ground state.", "Only estimates put some other structures of this formula higher, so one may still be lower. They rest partly on a stored DFT result in our DFT code's r²SCAN, shifted by a fit to the scale of our DFT code's r²SCAN+rVV10, and partly on a structure that a learned potential relaxed, and DFT didn't.", "The ground state's band edges weren't searched for again with spin–orbit coupling, so its gap with that may be too wide."], "on_the_method": {"known_error": "This sort of defect wasn't checked systematically, but donors' levels deeper than 0.1 eV were 0.4 eV from measured ones on average, and anion vacancies' 0.6 eV; formation energies were 0.5 eV off for Schottky and Frenkel pairs, nearly all in halides, and a like calculation of neutral oxygen vacancies was 0.8 eV off."}}, "run_times": {"this_property": ["Our DFT code, r²SCAN single point (18 atoms, 18 k-points): 20 s on 4 vCPUs (AMD EPYC).", "Our DFT code, r²SCAN single point (18 atoms, 60 k-points): 16 s on 16 vCPUs (AMD EPYC).", "Our DFT code, r²SCAN single point with band energies, 6 runs (18 atoms): from 9 s (36 k-points, bands at 4 k-points) to 25 s (18 k-points, bands at 56 k-points) on 16 vCPUs (AMD EPYC), summing to 86 s.", "Our DFT code, HSE06 single point with band energies (18 atoms, 18 k-points, bands at 4 k-points): 3.4 min on 32 vCPUs (AMD EPYC).", "Our DFT code, r²SCAN DFPT Γ-point phonons, permittivity and Born charges with their ground state (18 atoms, 24 k-points, further k-points of its own for the field's response): 3.5 min on 16 vCPUs (Intel Xeon).", "pydefect, finite-size charge corrections, 58 runs: 2 to 7 s each on 4 vCPUs, summing to 2.7 min.", "Its runs, timed or not, include those on the perfect crystal, and any on an element, but not those behind its hull of competing phases."]}}